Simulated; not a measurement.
{"formula": "SrLaMgTaO6", "space_group": "F-43m", "property": "band gap", "method": {"name": "HSE06, without phonons or spin–orbit coupling, but for the values that name the coupling", "program": "dft"}, "notes": ["The change that spin–orbit coupling makes to the gap is from HSE06 made self-consistent with it."], "values": {"band_gap_eV": 5.22, "gap_type": "direct", "valence_top_at": "Γ", "conduction_bottom_at": "Γ", "least_direct_gap_eV": 5.22, "band_gap_with_spin_orbit_eV": 5.13, "least_direct_gap_with_spin_orbit_eV": 5.13}, "structure": {"cell": {"a": 7.956}, "sites": [["Sr", "4a", 0, 0, 0], ["La", "4b", 0.5, 0.5, 0.5], ["Mg", "4c", 0.25, 0.25, 0.25], ["Ta", "4d", 0.75, 0.75, 0.75], ["O", "24g", 0.5029, 0.25, 0.25]], "relaxed_in": "r²SCAN", "starting_structure": "a calculated one from the Alexandria database"}, "ground_state": {"method": "r²SCAN", "program": "dft", "energy_above_hull_meV_per_atom": 56, "band_gap_eV": 3.82, "band_gap_with_spin_orbit_eV": 3.8, "magnetic_order": "none"}, "notes_on_the_results": {"notes": ["The remaining notes are on the crystal's structure and ground state.", "The crystal lies 56 meV per atom above another structure of this formula, one from the Materials Project in space group Pc."], "on_the_method": {"known_error": "In our tests on 35 oxides of early transition metals to which it gave over 4 eV, HSE06's gap was always wider than the measured one, mostly an edge of absorption, by 1.0 eV on average."}}, "run_times": {"this_property": ["HSE06 single point (10 atoms, 4×4×4 k-mesh): 10 s on 16 vCPUs (AMD EPYC).", "HSE06 single point with band energies (10 atoms, 3×3×3 k-mesh, bands at 1 k-point): 6 s on 16 vCPUs (AMD EPYC).", "HSE06+SOC single point with band energies (10 atoms, 3×3×3 k-mesh, bands at 1 k-point): 21 s on 16 vCPUs (AMD EPYC).", "Together these used 9.9 vCPU-minutes."]}}